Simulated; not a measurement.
{"formula": "Cu6SnWS8", "space_group": "F-43m", "property": "point defect", "of": {"defect": "Mg on Cu's site"}, "method": {"name": "HSE06 supercell at one k-point, with the atoms held where r²SCAN left them after a search in PBEsol, and corrected for its size", "program": "VASP 6.6.1, with our DFT code for the band gap and the permittivities, and pydefect 0.10.1 for the correction", "known_error": "Twenty donors' levels were 0.13 eV from measured ones on average, but the eight deeper than 0.1 eV were 0.3 off and the worst 1.2."}, "notes": ["Charges from +1 to −1 were calculated, in a supercell of 64 atoms whose images lie 10.8 Å apart. There, at one mean-value k-point, away from Γ, VASP relaxed nine defect structures with PBEsol, and then, with r²SCAN, the best at each charge that the defect held. A relaxation stops, often at its first step in the second functional, once it is predicted to gain under 4 meV more in the first or 8 meV in the second, and that gain is counted. One that runs out of steps may have up to 50 meV left. The size correction (after Kumagai and Oba) uses a static permittivity of 8.4.", "Only the nearest neighbours are listed, so longer bonds may be left out.", "The remaining notes are on the crystal's structure and ground state.", "r²SCAN puts Cu's and Ag's filled d levels too high, so such a compound's gap is typically 0.6 to 1.1 eV too narrow, and can close."], "caution": "Some of these results are doubtful; see the notes after them.", "structure": {"cell": {"a": 10.808}, "sites": [["Cu", "24f", 0.2515, 0, 0], ["Sn", "4c", 0.25, 0.25, 0.25], ["W", "4a", 0, 0, 0], ["S", "16e", 0.3803, 0.3803, 0.3803], ["S", "16e", 0.8795, 0.8795, 0.8795]], "relaxed_in": "r²SCAN", "starting_structure": "a calculated one from the Materials Cloud three-dimensional crystals database, as copied in the data set Massive Atomic Diversity"}, "values": {"host_band_gap_eV": 1.6, "stable_charges": [1, 0], "further_charges_may_be_stable": true, "transition_levels": [{"charges": "+1/0", "above_valence_band_eV": 1.09, "below_conduction_band_eV": 0.51}]}, "ground_state": {"method": "r²SCAN", "program": "our DFT code", "energy_above_hull_meV_per_atom": 0, "magnetic_order": "none"}, "notes_on_the_results": {"notes": ["VASP then ran HSE06 on three of the defect's structures and on the perfect cell, with the atoms held. Those are the states that were stable in r²SCAN or might become so, and the hybrid hasn't tested any other charge. The valence-band top is the perfect cell's highest level, moved by r²SCAN's step from its k-point to the true top, and the gap of 1.6 eV is HSE06's by our DFT code. These values leave out spin–orbit coupling, which narrows the ground state's gap by 0.03 eV.", "As the Fermi level rises through the gap, the defect's charge goes from +1 to 0. (+1/0) lies 1.09 eV above the valence-band top and 0.51 eV below the conduction-band bottom. No negative state was found to be stable in the gap (but no starting structure put a second electron into the first one's distortion).", "Counting from the valence-band top, the study from r²SCAN's energies, in the same gap, has (+1/0) at 1.07 eV. That study's energy at a charge of 0 isn't plain r²SCAN's, whose self-interaction tends to spread a carrier. The trapped electron's energy is taken from its orbital, as calculated in the same structure without that carrier.", "At a charge of +1, it has 4 S at 2.35 to 2.53 Å, where Cu had 4 S at 2.31 Å and 1 W at 2.72 Å (of which 1 W is now 3.07 Å away), and lies 0.3 Å off the site. At a charge of 0, with one unpaired electron and 81% of the atoms' spin on one W, it has 4 S at 2.40 to 2.46 Å, where Cu had 4 S at 2.31 Å and 1 W at 2.72 Å (of which 1 W is now 2.98 Å away).", "With self-interaction taken out, the study in r²SCAN traps an electron 0.53 eV from the conduction-band bottom, at a charge of 0. Methods can differ by half an eV or more on such a carrier, even on one structure.", "At a charge of −1 the extra electrons spread widely from each of the search's usual starting structures that settled in PBEsol, whose conduction band lies too low. So four distorted starting structures were relaxed again at a k-point where that band lies 0.30 eV higher. None gave a settled structure with those electrons localised in the gap. A DX centre isn't ruled out.", "The remaining notes are on the crystal's structure and ground state.", "Learned potentials relaxed some other structures of this formula and put them higher, and DFT didn't calculate them, so one may still be lower."]}, "run_times": {"this_property": ["Our DFT code, r²SCAN single point (16 atoms, 3×3×3 k-mesh): 11 s on 4 vCPUs (AMD EPYC).", "Our DFT code, HSE06 single point (16 atoms, 4×4×4 k-mesh): 38 s on 16 vCPUs (AMD EPYC).", "Our DFT code, r²SCAN single point with band energies (16 atoms, 4×4×4 k-mesh, bands at 4 k-points): 13 s on 4 vCPUs (AMD EPYC).", "Our DFT code, r²SCAN DFPT Γ-point phonons, permittivity and Born charges with their ground state (16 atoms, 5×5×5 k-mesh, further k-points of its own for the field's response): 98 s on 16 vCPUs (AMD EPYC).", "pydefect, finite-size charge corrections, 15 runs: 2 to 4 s each on 4 vCPUs (AMD EPYC), summing to 36 s.", "Its runs, timed or not, include those on the perfect crystal, and the semilocal search for the defect's structures."]}}